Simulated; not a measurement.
{"formula": "Ba2Au5Si2", "space_group": "P4/mmm", "property": "Mössbauer parameters", "of": {"nucleus": "197Au"}, "method": {"name": "r²SCAN", "program": "dft", "known_error": "Those of linear gold(I) were 11 to 38% too small, and those of square-planar gold(III) up to 1.9 mm/s off, most of all where the measured one is near zero."}, "notes": ["Spin–orbit coupling is left out, which can move the gradients at and beside Au. In our tests it moved some heavy elements' by next to nothing, and Bi's in Bi₂Se₃ by over half.", "The line was fitted to shifts from −1.47 to +2.45 mm/s, so one outside that range may be further off."], "structure": {"cell": {"a": 4.81, "c": 10.307}, "sites": [["Ba", "1a", 0, 0, 0], ["Ba", "1b", 0, 0, 0.5], ["Au", "1c", 0.5, 0.5, 0], ["Au", "4i", 0, 0.5, 0.274], ["Si", "2h", 0.5, 0.5, 0.2354]], "relaxed_in": "r²SCAN", "starting_structure": "a calculated one from the Alexandria database"}, "values": {"sites": {"Au1": {"isomer_shift_mm_per_s": null, "quadrupole_splitting_mm_per_s": -7.16, "Vzz_1e21_V_per_m2": -67.5, "asymmetry": 0, "Vzz_axis": "along c (towards a neighbouring Si)"}, "Au2": {"isomer_shift_mm_per_s": null, "quadrupole_splitting_mm_per_s": -4.38, "Vzz_1e21_V_per_m2": -41.0, "asymmetry": 0.22, "Vzz_axis": "at right angles to c (towards a neighbouring Si)"}}}, "ground_state": {"method": "r²SCAN", "program": "dft", "energy_above_hull_meV_per_atom": 67, "magnetic_order": "none"}, "notes_on_the_results": {"notes": ["The parameters are for atoms at rest. Velocities are for the γ ray of 77.3 keV. The splitting has the sign of eQVzz, for the ground level's tabulated quadrupole moment Q of +547 mb (Stone, IAEA, INDC(NDS)-0833, 2021). A site's number counts its element's sites in the structure's order.", "At Au1 the isomer shift comes out as +6.44 mm/s.", "At Au2 the isomer shift comes out as +5.51 mm/s.", "By Löwdin's projections in the DFT code, Au1's d orbitals hold 9.66 electrons, and dxy + dx²−y² − (dxz + dyz)/2 − dz² is +0.13, with z along the axis of Vzz; Au2's d orbitals hold 9.67 electrons, and dxy + dx²−y² − (dxz + dyz)/2 − dz² is +0.13, with z along the axis of Vzz. These counts move charge from anions to cations, so they compare only between sites with like neighbours, and to about 0.03 electron. A positive imbalance makes Vzz more positive, but uneven p orbitals, which aren't counted, often outweigh it.", "The isomer shift is against a source in Pt, from the density at the nucleus by a straight line that is fitted to the measured shifts of 12 sites. It misses those by nearly a fifth of their range, so the shift isn't given as a value."]}, "run_times": {"this_property": ["r²SCAN single point with electric field gradients (9 atoms, 1,620 k-points): 2.0 min on 4 vCPUs (Intel Xeon).", "r²SCAN single point with electric field gradients on a coarser k-mesh as a check (9 atoms, 784 k-points): 38 s on 4 vCPUs (Intel Xeon).", "r²SCAN single point (9 atoms, 384 k-points): 23 s on 4 vCPUs (AMD EPYC).", "Together these used 12 vCPU-minutes."]}}